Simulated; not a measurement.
{"material": "amorphous Al₆₇Si₁₇La₁₆ oxide", "nominal_atomic_percent": {"Al": 25.92, "La": 6.19, "O": 61.32, "Si": 6.58}, "how_its_cells_were_made": "The learned potential PET-MAD-S 1.6 cooled 6 melts of about 100 atoms (starting temperature 3200 to 3800 K) at 71 to 83 K/ps, with its pressure corrected to DFT's, to 45% of their starting temperature, and then to 300 K in a few ps. VASP, in r²SCAN+rVV10 without spin, then relaxed each glass's atoms and volume at 0 K. Springs kept the hot anions from pairing. So fast a quench leaves more disorder than a real glass has, and the composition may really crystallise or unmix.", "cell": "Number 5 of 6. One cell's values scatter about the glass's.", "atoms_in_the_cell": {"Al": 26, "La": 6, "O": 62, "Si": 7}, "structure": {"method": "A learned potential's quench, last relaxed in r²SCAN+rVV10 by our DFT code.", "cubic_cell_side_angstrom": 10.694, "positions_angstrom": {"Al": [[10.31, 1.45, 7.11], [4.12, 6.16, 7.2], [5.96, 2.38, 3.21], [8.0, 2.93, 7.81], [2.62, 9.28, 0.16], [10.46, 7.09, 4.73], [4.36, 4.58, 2.22], [10.67, 3.18, 1.7], [0.52, 3.77, 4.87], [5.47, 3.56, 6.04], [7.35, 6.06, 6.62], [0.23, 10.53, 9.15], [2.07, 0.54, 6.77], [2.59, 8.69, 8.25], [0.36, 3.81, 8.09], [0.72, 7.85, 2.18], [5.77, 1.59, 8.79], [6.2, 7.92, 1.51], [9.24, 7.02, 1.32], [8.66, 1.63, 10.48], [2.28, 5.78, 4.4], [9.15, 5.93, 8.64], [8.7, 9.04, 7.81], [8.81, 9.59, 0.39], [10.62, 10.1, 4.77], [8.08, 4.68, 0.46]], "La": [[7.74, 8.54, 4.23], [5.88, 8.27, 8.98], [3.75, 8.28, 4.11], [8.13, 4.71, 3.81], [1.74, 5.92, 10.42], [2.88, 2.31, 0.1]], "O": [[5.99, 4.01, 2.59], [7.69, 0.39, 0.81], [10.3, 3.58, 3.4], [9.05, 3.14, 0.76], [2.25, 3.7, 4.49], [4.04, 4.29, 6.82], [0.55, 5.51, 5.11], [3.42, 5.74, 3.05], [7.88, 8.34, 1.43], [2.57, 9.6, 6.8], [8.15, 4.74, 7.72], [5.29, 1.12, 10.51], [0.24, 6.26, 1.37], [2.06, 3.69, 8.55], [0.73, 1.62, 1.97], [5.83, 7.72, 3.18], [6.55, 4.78, 5.55], [8.1, 5.7, 1.87], [1.33, 9.21, 9.49], [2.81, 6.99, 8.15], [1.2, 1.04, 8.28], [3.06, 1.95, 6.54], [6.59, 0.65, 5.32], [2.63, 1.03, 3.77], [4.06, 4.68, 0.46], [7.42, 9.35, 6.66], [10.23, 8.62, 0.9], [1.17, 3.77, 0.54], [0.89, 9.9, 3.24], [9.01, 0.09, 4.36], [5.11, 9.34, 5.53], [8.48, 6.53, 5.25], [6.28, 2.66, 7.28], [8.08, 9.17, 9.48], [5.7, 6.74, 0.32], [4.84, 5.69, 8.87], [5.55, 9.42, 0.87], [8.82, 6.07, 10.32], [8.5, 7.26, 7.74], [9.82, 10.4, 7.78], [10.19, 8.62, 5.55], [3.38, 6.51, 5.58], [9.91, 0.37, 10.46], [5.81, 6.92, 6.98], [5.65, 0.89, 2.42], [4.76, 2.64, 4.6], [0.29, 3.14, 6.46], [9.76, 2.63, 8.53], [3.57, 2.96, 2.39], [1.45, 7.37, 3.83], [2.3, 7.99, 1.26], [0.11, 5.44, 8.58], [7.61, 2.35, 3.89], [4.2, 2.49, 8.83], [7.5, 1.9, 9.21], [3.78, 9.14, 9.54], [0.61, 0.67, 5.76], [6.59, 4.3, 10.39], [8.69, 1.9, 6.32], [9.7, 7.51, 3.16], [2.54, 0.03, 1.22], [5.59, 0.04, 7.86]], "Si": [[3.24, 2.54, 3.93], [8.05, 1.24, 4.98], [6.02, 0.28, 0.98], [3.28, 3.1, 7.66], [5.33, 5.3, 10.31], [1.65, 0.46, 2.54], [6.07, 10.25, 6.4]]}}, "density": {"method": "The volume that VASP's r²SCAN+rVV10 gave after the learned potential's quench.", "known_error": "It was 4% from the measured density (root mean square) in 45 oxide glasses and dense films.", "g_per_cm3": 3.7}, "thermal_conductivity": {"method": "Calculated by the harmonic theory of Allen and Feldman, in r²SCAN+rVV10 without spin, by our plane-wave PAW DFT code. That relaxed the cell's atoms again at its volume, to 0.003 eV/Å, and found its force constants by perturbation theory, at 500 eV and Γ. They were interpolated to 4×4×4 wavevectors, with the long-ranged forces of the Born charges. A mode's diffusivity sums its couplings to the others by the heat flux, and we gave that sum's delta function a Gaussian's standard deviation of 1.4 meV, which is four spacings of the lower half of the modes. The modes have Bose–Einstein statistics, and the structure is frozen at every temperature. Anharmonicity, the long free paths of sound waves, any electrons' heat and a film's interfaces are left out.", "known_error": "It usually reads low, and it failed its check on films. For about 55 bulk oxide glasses at room temperature, it gave a median 0.8 of the measured value, and 0.65 to 1.1 for eight in ten. About a quarter of those were measured as diffusivities, which we multiplied by our own heat capacities. For 19 oxide and nitride films the median was 0.8 too, but that range was 0.5 to 1.6, and it predicted the changes between one laboratory's films no better than assuming none. In–Zn and In–Ga–Zn oxides read 0.45 to 0.75, and no oxide of Hf or Zr could be checked. Other temperatures are nearly unchecked, and the cold values can be much lower still, as Si₃N₄'s was at 100 K.", "at_300_k_w_per_m_k": 0.983, "along_x_y_and_z_at_300_k_w_per_m_k": [0.986, 1.02, 0.943], "by_temperature_w_per_m_k": {"100 K": 0.411, "150 K": 0.62, "200 K": 0.779, "250 K": 0.897, "300 K": 0.983, "400 K": 1.09, "500 K": 1.16, "600 K": 1.2}}, "dielectric_response": {"method": "Perturbation theory in r²SCAN+rVV10 by our DFT code, on a shifted 2×2×2 mesh, with the ions' part from the harmonic modes at Γ. One soft mode can dominate that part in a cell.", "known_error": "These weren't themselves checked against measurements. In 356 oxide cells both constants were a median 2% above those of a method in VASP, whose static constant erred by about 25% against measured oxides. That one was 1.6 to 1.8 times too high for five of nine films with much La or Zr, and only 0.4 to 0.6 of the four highest measured constants, those of Nb₂O₅, SrTa₂O₆, LaLuO₃ and a bismuth borate.", "electronic_dielectric_constant": 2.97, "static_dielectric_constant": 10.0, "mean_born_charges_e": {"Al": 2.75, "La": 3.93, "O": -1.9, "Si": 3.22}}, "run_times": ["r²SCAN+rVV10 relaxation, perturbation theory with a field and Allen–Feldman sums in our DFT code (101 atoms): 416 s on 16 vCPUs (AMD EPYC)."]}